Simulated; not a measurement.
{"molecule": "SiBr2I", "what": "The cross section and rate for the ionisation of dibromoiodosilyl radical by electrons, with its polarisability, in the gas", "formula": "Br2ISi", "about": "Each species is calculated as one molecule in vacuum, in its lowest form found. Molecules are chosen to fill series, and some have never been made.", "series": ["The ions of MBr2I, in the gas", "The ions of SiIX2, in the gas", "The ions of SiBr2X, in the gas", "The ions of SiBrₙI, in the gas", "The ions of SiBr₃₋ₙIₙ, in the gas", "The ions of SiBr2Iₙ, in the gas"], "method": {"structure": "The lowest form found of the neutral, a doublet, from starts that the learned potential OrbMol-v2 proposed. It was relaxed in ωB97X-D3(BJ), in PySCF.", "cross_section": "The binary-encounter-Bethe (BEB) model of Kim and Rudd (Phys. Rev. A 50, 3954), a formula with no fitted constant, on the binding and kinetic energies of Hartree–Fock orbitals from PySCF 2.15.1. Those are in def2-TZVP. The level with the largest share (90%) of the orbital that ωB97X-D3(BJ)'s ion lacks is moved to ωB97M-V's vertical ionisation energy, as is any that lies above that, and the others keep Hartree–Fock's energies, which are often too deep. The rates depend strongly on those levels, so they're rougher than the peak. It's the total over all the ions that a collision gives, but leaves out excitation followed by autoionisation. Orbitals of like energies are listed together. Atoms beyond Ne have that basis uncontracted, and SBKJC core potentials, after Huo and Kim (Chem. Phys. Lett. 319, 576). Ionisation from those cores is left out.", "on_G₀W₀'s_levels": "The same sum, on ωB97X-D3(BJ)'s orbitals in that basis, with their binding energies from PySCF's G₀W₀ (density-fitted, by analytic continuation), and with no level moved. Each estimates a band of the photoelectron spectrum, without spin–orbit coupling, though beyond about 20 eV a real band often breaks up into satellites. Levels that DFT puts deeper than 40 eV only keep DFT's energies, and are marked so. A level's make-up is Löwdin's, in the free atoms' orbitals. Each spin has levels of its own, which only roughly stand for the ion's multiplets.", "dipole_and_polarisability": "ωB97M-V without its VV10 term, in PySCF, with all electrons in x2c-TZVPPall and diffuse functions. The polarisability is the electronic part alone, from the dipole in small static fields."}, "checks_against_measurements": ["On 13 measured peak cross sections of main-group molecules (etchants, CO2 and halides of Si, Ga, Ge and Sn), BEB on Hartree–Fock's levels is off by a mean of 1.54 Å² (20.6%), and it misses the limits that were set beforehand (20% in values, 50% in their differences, and 85% of those with the right sign). Its mean signed error is -9.8%, and its largest is 3.71 Å². Its differences between related molecules are 38% off, and 10 of the 11 that are clearly not zero have the right sign. On those 13, BEB on G₀W₀'s levels is off by 22.7%, and misses the limits too. On 7 more (alcohols, oxides of nitrogen and C2H2), which are too few to judge, the two are off by 12.5% and 20.6%, or 16.1% and 19.5% with a rough value for SiMe4.", "The rates, and the cross sections away from the peak, aren't checked.", "On 240 measured photoelectron bands up to 20 eV, of 50 small closed-shell molecules with no metal (matched in order), G₀W₀ is off by a mean of 0.24 eV (1.6%) and at most 1.0 eV, which passes the limit of 3% that was set beforehand. On 58 measured first bands of closed shells, many with heavy atoms, G₀W₀ is off by a mean of 0.15 eV (1.3%) and at most 0.5 eV, which passes the limit of 3% that was set beforehand. Radicals' aren't checked.", "On 16 measured polarisabilities (of hydrides, halides, three metallocenes and OsO4), ωB97M-V is off by a mean of 0.31 Å³ (3.6%), which passes the limit of 6% that was set beforehand, as do its trends. It had no case like this one, so this counts as unchecked."], "vertical_ionisation_energy_eV": {"ωB97M-V": 8.38, "PBE0-D3(BJ)": 8.46, "r²SCAN-D4": 8.44, "B2GP-PLYP-D3(BJ)": 8.36, "CCSD(T)": 8.36}, "Hartree–Fock_orbitals_[binding_eV,kinetic_eV,electrons]": [[9.4, 16.7, 1, "moved to the ionisation energy"], [10.6, 14.4, 3], [10.9, 14.9, 1], [11.7, 18.2, 3], [12.1, 17.3, 2], [12.2, 17.3, 1], [12.7, 15.5, 1], [13.6, 14.4, 2], [13.9, 14.8, 1], [14.0, 17.1, 1], [14.4, 17.3, 1], [17.5, 13.5, 1], [18.6, 12.5, 1], [25.1, 10.0, 2], [28.5, 13.5, 2], [29.2, 11.7, 2]], "BEB_cross_section_Å²": {"10 eV": 0.238, "12 eV": 1.0, "15 eV": 3.65, "20 eV": 7.83, "30 eV": 12.6, "50 eV": 15.6, "70 eV": 15.5, "100 eV": 14.4, "200 eV": 10.6, "500 eV": 5.83, "1000 eV": 3.44}, "its_peak": {"eV": 58, "Å²": 15.7}, "BEB_rate_coefficient_for_Maxwellian_electrons_m³_per_s": {"kT = 2 eV": {"value": 6.3e-16, "with_the_methods'_highest_and_lowest_ionisation_energies": [6.1e-16, 6.3e-16]}, "kT = 3 eV": {"value": 4.7e-15, "with_the_methods'_highest_and_lowest_ionisation_energies": [4.7e-15, 4.7e-15]}, "kT = 5 eV": {"value": 2.8e-14, "with_the_methods'_highest_and_lowest_ionisation_energies": [2.8e-14, 2.8e-14]}, "kT = 10 eV": {"value": 1.3e-13, "with_the_methods'_highest_and_lowest_ionisation_energies": [1.3e-13, 1.3e-13]}}, "on_G₀W₀'s_levels": {"G₀W₀_levels_[binding_eV,kinetic_eV,electrons,make-up]": [[8.7, 17.0, 1, "29% Si 3p, 28% Br 4p"], [10.2, 15.1, 3, "77% I 5p, 22% Br 4p"], [10.5, 15.1, 1, "73% I 5p, 24% Br 4p"], [11.0, 18.8, 2, "94% Br 4p"], [11.4, 17.2, 3, "77% Br 4p"], [11.5, 17.2, 1, "87% Br 4p"], [12.1, 14.9, 1, "74% Br 4p"], [12.5, 14.2, 1, "62% Br 4p, 26% Si 3p"], [13.0, 14.7, 2, "40% Br 4p, 32% I 5p"], [13.5, 17.2, 2, "72% Br 4p"], [16.4, 13.3, 1, "39% Br 4p, 31% Si 3s"], [16.9, 12.8, 1, "38% Si 3s, 33% Br 4p"], [21.8, 10.3, 2, "80% I 5s"], [24.5, 13.7, 2, "87% Br 4s"], [25.0, 11.8, 2, "78% Br 4s"]], "BEB_cross_section_Å²": {"10 eV": 0.17, "12 eV": 1.33, "15 eV": 4.47, "20 eV": 8.99, "30 eV": 14.2, "50 eV": 17.2, "70 eV": 17.0, "100 eV": 15.6, "200 eV": 11.4, "500 eV": 6.26, "1000 eV": 3.69}, "its_peak": {"eV": 57, "Å²": 17.3}, "BEB_rate_coefficient_for_Maxwellian_electrons_m³_per_s": {"kT = 2 eV": 7.3e-16, "kT = 3 eV": 5.5e-15, "kT = 5 eV": 3.3e-14, "kT = 10 eV": 1.5e-13}, "agreement": "Its first level, at 8.71 eV, is 3% above ωB97M-V's vertical ionisation energy without its spin–orbit shift. Its peak is 10% above that on Hartree–Fock's levels, and its rate at kT = 3 eV is 18% above theirs."}, "in_ωB97M-V": {"dipole_moment_D": 0.48, "mean_polarisability_Å³": 16.1}, "atoms_in_ωB97X-D3(BJ)_Å": "Si 0.000 0.000 0.000; Br 1.609 -1.165 -0.957; Br 0.637 2.105 0.153; I -0.468 -0.884 2.193", "run_times": ["ωB97X-D3(BJ) relaxations of a neutral species, with its vibrations, and its single points in four functionals and with spin–orbit coupling, and its ions at that structure, its Hartree–Fock orbitals and its dipole in small fields, in PySCF (4 atoms): 680 s on 4 vCPUs (AMD EPYC).", "ωB97X-D3(BJ) single points of a neutral and its cation, with the neutral's Hartree–Fock orbitals and G0W0 levels, in PySCF (4 atoms): 88 s on 4 vCPUs (AMD EPYC)."]}